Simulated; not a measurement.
{"formula": "Ba2P2S6", "space_group": "P2_1/c", "property": "Seebeck coefficient against doping and temperature", "of": {"carriers": "holes"}, "method": {"name": "Boltzmann equation at a constant relaxation time, on HSE06's bands with spin–orbit coupling, as our own script fitted them to its levels and r²SCAN's", "program": "The DFT code and BoltzTraP2 26.3.1", "known_error": "In our only tests with gaps over 1 eV in r²SCAN, on three oxides and TiCoSb, whose gaps reach 2.2 eV, it fell short of all 14 measured coefficients, typically by a third. Our checks add no k-points between the lines that a note describes, so a value can occasionally be off by several times what they show, above all where many bands cross near an edge, as in a supercell."}, "notes": ["Each mass is that of one parabolic band with as many holes and the same conductivity or Seebeck coefficient.", "The values without an axis are for grains of all orientations side by side. In so low a symmetry the axes are the conductivity's principal ones, which are found anew at each doping and temperature.", "While one sign of carrier conducts, the coefficient depends on how the relaxation time changes with energy, and not on its length. The second set of values has scattering in proportion to the density of states, which in doped crystals missed measurements by more, nearly always falling short, and sometimes had the wrong sign.", "Doping only moves the Fermi level in the static crystal's bands, which is crude at 10²¹ per cm³. Phonon drag and polarons are left out, and whether the crystal can be so doped or so heated isn't calculated.", "The remaining notes are on the crystal's structure and ground state.", "The gap in r²SCAN+rVV10 is typically 20 to 30% too narrow, by our tests."], "caution": "Some of these results are doubtful; see the notes after them.", "structure": {"cell": {"a": 6.738, "b": 7.568, "c": 11.951, "beta": 123.17}, "sites": [["Ba", "4e", 0.2103, 0.0932, 0.2497], ["P", "4e", 0.1067, 0.6154, 0.061], ["S", "4e", 0.1369, 0.2054, 0.9622], ["S", "4e", 0.283, 0.7023, 0.9784], ["S", "4e", 0.3136, 0.5265, 0.2508]], "relaxed_in": "r²SCAN+rVV10", "starting_structure": "a measured one from the Crystallography Open Database"}, "values": {"net_doping_per_cm3": [1e+18, 1e+19, 1e+20, 1e+21], "seebeck_coefficient_microvolt_per_K": {"300 K": [702, 504, 310, 131], "600 K": [774, 576, 378, 182], "900 K": [808, 610, 412, 214]}, "seebeck_coefficient_with_scattering_by_density_of_states_microvolt_per_K": {"300 K": [609, 411, 224, 87], "600 K": [726, 527, 331, 150], "900 K": [778, 580, 382, 191]}, "seebeck_coefficient_by_axis_microvolt_per_K": {"best conducting": {"300 K": [690, 492, 298, 123], "600 K": [766, 568, 370, 175], "900 K": [800, 602, 404, 206]}, "second": {"300 K": [686, 488, 295, 150], "600 K": [792, 594, 395, 194], "900 K": [821, 622, 424, 224]}, "third": {"300 K": [751, 552, 353, 125], "600 K": [770, 571, 374, 181], "900 K": [809, 611, 413, 216]}}, "conductivity_over_relaxation_time_1e18_per_ohm_m_s": {"300 K": [0.011, 0.11, 1.1, 9.4], "600 K": [0.0081, 0.081, 0.8, 7.3], "900 K": [0.0064, 0.063, 0.63, 5.8]}, "conductivity_over_relaxation_time_by_axis_1e18_per_ohm_m_s": {"best conducting": {"300 K": [0.018, 0.18, 1.7, 14], "600 K": [0.012, 0.12, 1.2, 10], "900 K": [0.0089, 0.089, 0.88, 8.1]}, "second": {"300 K": [0.0086, 0.086, 0.83, 8.0], "600 K": [0.0068, 0.068, 0.67, 6.5], "900 K": [0.0057, 0.057, 0.56, 5.4]}, "third": {"300 K": [0.0073, 0.074, 0.75, 6.6], "600 K": [0.0057, 0.057, 0.57, 5.0], "900 K": [0.0045, 0.045, 0.44, 4.1]}}, "fermi_level_below_the_valence_band_top_eV": {"300 K": [-0.14, -0.08, -0.02, 0.06], "600 K": [-0.35, -0.23, -0.11, 0.02], "900 K": [-0.58, -0.4, -0.22, -0.03]}, "conductivity_mass_in_electron_masses": {"300 K": [2.5, 2.5, 2.6, 3.0], "600 K": [3.5, 3.5, 3.5, 3.9], "900 K": [4.4, 4.4, 4.5, 4.8]}, "seebeck_mass_in_electron_masses": {"300 K": [5.0, 5.0, 5.1, 5.1], "600 K": [4.4, 4.4, 4.4, 4.1], "900 K": [3.8, 3.8, 3.8, 3.6]}, "highest_power_factor_over_relaxation_time_1e10_W_per_m_K2_s": {"300 K": 17, "600 K": 24, "900 K": 27}, "doping_at_that_power_factor_per_cm3": {"300 K": 6e+20, "600 K": 1e+21, "900 K": 1e+21}, "seebeck_coefficient_at_that_power_factor_microvolt_per_K": {"300 K": 165, "600 K": 185, "900 K": 214}, "gap_of_these_bands_eV": 4.29}, "ground_state": {"method": "r²SCAN+rVV10", "program": "dft", "energy_above_hull_meV_per_atom": 0, "magnetic_order": "none"}, "notes_on_the_results": {"notes": ["The bands are r²SCAN's, corrected by a fit to HSE06's own levels at 35 k-points. Near the edges the fit misses a point that is left out of it by about 4 meV, on average.", "The bands have a gap of 4.29 eV, against a gap of 3.58 eV in r²SCAN with spin–orbit coupling.", "Within 0.3 eV of their top, the valence bands have maxima at the zone-boundary point k = (0.5, 0, 0) (one valley), at the zone-boundary point k = (0.5, 0.5, −0.5) (one valley, 0.02 eV lower), at the zone-boundary point k = (0.5, 0.5, −0.5) (one valley, 0.04 eV lower), at the zone-boundary point k = (0.5, 0, −0.5) (one valley, 0.06 eV lower) and further off at other points. Here k is in the reciprocal axes of the conventional cell. Valleys with a barrier of under 15 meV between them count as one. Where two bands cross, the interpolation can make the crossing look like a valley.", "The sums count the calculated bands' states within 1.2 eV of the band edges, with BoltzTraP2's limit on the Fermi function's argument (fd._FD_XMAX) set to 60. For the second set, our script finds the mean squared velocity at each energy in bins of 0.005 meV, on up to eight randomly shifted k-meshes.", "BoltzTraP2 interpolated the bands from 1,430 k-points that symmetry leaves distinct, and misses further points near the edges by about 1 meV. The crystal's lattice planes lie up to 10.0 Å apart, so each k-point near a band edge was put on a line of 16 across the zone, at right angles to those planes. As a check, the sums were repeated with lines of half as many, and with a Fourier series that is smoother from one line to the next, each time with other random shifts. That changes the given tables of Seebeck coefficients and conductivities by 2% or less, with a coefficient's size taken as at least 86 μV/K and at most 500.", "The highest power factor is sought among the dopings of 10¹⁷ to 10²¹ per cm³ that give the coefficient the carriers' own sign, and leave the Fermi level within 0.5 eV of the gap. At 900 K it is still rising at one of those limits."]}, "run_times": {"this_property": ["r²SCAN single point (20 atoms, 24 k-points): 14 s on 4 vCPUs (AMD EPYC).", "r²SCAN single point (20 atoms, 72 k-points): 11 s on 16 vCPUs (AMD EPYC).", "r²SCAN single point with band energies, 2 runs (20 atoms, 24 k-points): 9 s (bands at 31 k-points) and 14 s (bands at 52 k-points) on 16 vCPUs (AMD EPYC).", "r²SCAN+SOC single point with band energies, 20 runs (20 atoms, 24 k-points): from 13 s (bands at 2 k-points) to 6.5 min (bands at 94 k-points) on 16 vCPUs, summing to 50 min.", "Gaussian-process model of a hybrid's correction to the bands, 3 runs: 3 s each on 4 vCPUs (AMD EPYC), summing to 9 s.", "HSE06+SOC single point with band energies, 2 runs (20 atoms, 8 k-points, light settings): 2.8 min (bands at 12 k-points) and 3.7 min (bands at 18 k-points) on 32 vCPUs (AMD EPYC).", "BoltzTraP2, band interpolation and Boltzmann transport, 3 runs (20 atoms, 25 bands): from 24 s (718 irreducible k-points) to 39 s (1,430 irreducible k-points) on 4 vCPUs (AMD EPYC), summing to 92 s.", "BoltzTraP2, band interpolation and search for valleys (20 atoms, 25 bands, 308 irreducible k-points): 4 s on 4 vCPUs (AMD EPYC).", "Together these used 17 vCPU-hours."]}}